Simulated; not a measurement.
{"formula": "YPu2I6", "space_group": "C2/m", "property": "electric field gradients and quadrupole couplings", "method": {"name": "r²SCAN+rVV10", "program": "dft", "known_error": "In our tests on 74 crystals, none a known magnet or with a U, 83 quadrupole couplings lay typically 10% from the measured ones, but small ones can be far off, and in four salts with nearly degenerate d orbitals Fe's Mössbauer splittings were mostly 1.6 to 3 times too large."}, "notes": ["The gradients are for atoms at rest. Vzz is the tensor's principal value of largest size. A coupling is the size of eQVzz/h, for the isotope's tabulated quadrupole moment Q (Stone, IAEA, INDC(NDS)-0833, 2021). A site's number counts its element's sites in the structure's order.", "Spin–orbit coupling is left out, which can move the gradients at and beside Pu and I. In our tests it moved some heavy elements' by next to nothing, and Bi's in Bi₂Se₃ by over half.", "The gradients are those of the magnetic state, whose order, uneven filling of the orbitals or slight distortion can give a site a gradient or an asymmetry that the structure's symmetry forbids. Where it makes a site's atoms differ, the largest is given. An NQR line leaves out the hyperfine field of that order, which would split it.", "The remaining notes are on the crystal's structure and ground state.", "A partly filled 5f shell has several states in r²SCAN, and a calculation can end in one that is up to 0.1 eV per atom above the lowest, with another gap and another ranking of the magnetic orders. In our tests, r²SCAN's volumes for metals with moments on plutonium ran from 6% too small to 10% too large.", "The ground state's moments on plutonium are the spins alone, without the orbital moments that spin–orbit coupling brings. The real moments on plutonium, and their order, may be quite different, and in many such metals they vanish.", "DFT can miss strong correlation in the 5f bands of plutonium, so the real states at the Fermi level may be quite different.", "Without a U, r²SCAN+rVV10 can turn an insulating oxide or halide with moments into a metal.", "r²SCAN+rVV10 can give a metal moments that are too large, or that the real one lacks, and can choose the wrong order."], "caution": "Some of these results are doubtful; see the notes after them.", "structure": {"cell": {"a": 16.702, "b": 4.134, "c": 10.455, "beta": 109.19}, "sites": [["Y", "2a", 0, 0, 0], ["Pu", "4i", 0.317, 0, 0.6399], ["I", "4i", 0.0272, 0, 0.3024], ["I", "4i", 0.3227, 0, 0.3407], ["I", "4i", 0.3595, 0, 0.9705]], "relaxed_in": "r²SCAN+rVV10", "starting_structure": "a calculated one from the Alexandria database"}, "values": {"sites": {"Y": {"Vzz_1e21_V_per_m2": -2.02, "asymmetry": 0.42}, "Pu": {"Vzz_1e21_V_per_m2": null}, "I1": {"Vzz_1e21_V_per_m2": 6.62, "asymmetry": 0.67, "Vzz_axis": "along c (towards a neighbouring Y)", "isotope": "127I", "quadrupole_coupling_size_MHz": 110, "highest_NQR_line_MHz": 30.8}, "I2": {"Vzz_1e21_V_per_m2": 5.73, "asymmetry": 0.15, "Vzz_axis": "at 38° to its shortest bond (to Pu)", "isotope": "127I", "quadrupole_coupling_size_MHz": 95.3, "highest_NQR_line_MHz": 28.5}, "I3": {"Vzz_1e21_V_per_m2": 5.78, "asymmetry": 0.89, "Vzz_axis": "at 42° to its shortest bond (to Y)", "isotope": "127I", "quadrupole_coupling_size_MHz": 96.2, "highest_NQR_line_MHz": 25.9}}}, "ground_state": {"method": "r²SCAN+rVV10", "program": "dft", "energy_above_hull_meV_per_atom": 29, "magnetic_order": "ferromagnetic", "kind_of_order_is_decided_in_this_method": false}, "notes_on_the_results": {"notes": ["In 10²¹ V/m², Vzz comes out as +13.8 (asymmetry 0.78) at Pu. That isn't given as a value, since the f shell may be partly filled, and this calculation can't be relied on for which of its orbitals are filled.", "By Löwdin's projections, I1's p orbital along the axis of Vzz holds 1.71 electrons, and the two across it 1.73 each on average; I2's p orbital along the axis of Vzz holds 1.70 electrons, and the two across it 1.72 each on average; I3's p orbital along the axis of Vzz holds 1.73 electrons, and the two across it 1.74 each on average. These counts move charge from anions to cations, so they compare only between sites with like neighbours, and to about 0.03 electron. In our tests an imbalance of under 0.2 electron followed the gradient poorly.", "At Y, a coarser mesh of k-points may change the gradient by up to a quarter, or by 0.04 × 10²¹ V/m² where it is small.", "Where the asymmetry is near 1, Vzz's sign and axis say little.", "The remaining notes are on the crystal's structure and ground state.", "The magnetic order is undecided, since the lowest states are too close to rank with confidence."]}, "run_times": {"this_property": ["r²SCAN+rVV10 single point with electric field gradients, 2 runs (9 atoms, spin-polarised): 3.2 min (600 k-points) and 9.7 min (1,323 k-points) on 16 vCPUs (Intel Xeon).", "r²SCAN+rVV10 single point (9 atoms, 288 k-points, spin-polarised): 2.3 min on 16 vCPUs (Intel Xeon).", "Together these used 4.1 vCPU-hours."]}}